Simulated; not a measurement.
{"material": "amorphous Ga₂Hf₂O₇ on GaN", "family": "amorphous insulators on GaN and silicon carbide", "design": {"channel": "GaN", "host": "Hf", "guest": "Ga", "share": 0.5, "nitrogen": 0}, "what": "one periodic stack of amorphous Ga₂Hf₂O₇ and GaN(0001), with two interfaces", "formula": "Ga140Hf20H18N120O79", "method": "Quenched from the melt with the learned potential PET-MAD, and partly relaxed in r²SCAN with the channel's inner planes held. The barriers use this stack's line-up, HSE06 edges for the channel, and dielectric-dependent PBE0 edges for the vibrating glass. The channel is two mirrored halves, whose backs are capped with hydrogen and face each other across a gap.", "check_against_measurements": {"summary": "Barriers for holes were compared with 18 photoemission values from three groups, mostly of simple oxides on GaN. A change of insulator within one group's values was 0.63 eV off, against 1.03 eV for predicting no change, but among the metal oxides alone it was hardly better than predicting no change. Barriers for electrons failed the same check (1.6 eV off, no better than no change), and oxynitrides, the interface's own dipole and the other properties are unchecked.", "properties": {"barrier for holes": {"bar": "missed, with an error in a change of 0.63 eV, where 0.5 was allowed and predicting no change gives 1.03", "least_change_taken_as_resolved": "0.65 eV"}}, "failed": {"barrier for electrons": "an error in a change of 1.63 eV, against a bar of 0.50 and 1.60 for predicting no change"}}, "known_limit": "Against 12 measured cases on GaN and SiC, ten of this method's conduction edges were within about 0.8 eV, as often high as low. MgO's was about 3 eV too low, and that of an oxide of Al and Ti 1.5 eV too high. So a change in the barrier for electrons between insulators was no better than predicting none.", "caveats": ["By our own rule, a cell is partly crystallised if its cations' strongest Bragg peak is over half a perfect crystal's. Glassy ones have 0.15 to 0.4 of it, and some lie between.", "The hybrid's gaps of these glasses can miss those of real films by about 2 eV either way. Silica's is 9.9 eV against a measured 8.9 (Afanas'ev and Stesmans, 2000), and MgO's barriers on GaN are 2.3 eV for holes and 0.1 for electrons, against a measured 1.2 and 2.8 (Supardan and colleagues, 2019)."], "against_photoemission": "This very pair wasn't compared. In the check's Ga₂O₃ on GaN, the insulator's conduction edge over the channel's valence edge is 0.38 eV below one group's measured value, and the barrier for holes is within 0.1 eV of one group's measured value. In the check's HfO₂ on GaN, the barrier for holes is 0.31 eV above the median of 2 series of measurements (whose values span 1.3 eV). This design may miss by another amount.", "quench_ps": 13.8, "partly_crystallised": false, "strongest_bragg_peak_of_the_cations": 0.218, "barriers_ev": {"electrons": 1.607, "holes": 0.837}, "r2scan_gap_at_one_k_point_ev": 2.346, "largest_force_left_ev_angstrom": 0.075, "structure_from_learned_potential": {"lattice_angstrom": [[9.567, 5.524, 0.0], [-9.567, 5.524, 0.0], [0.0, 0.0, 45.126]], "sites_fractional": [["Ga", 0.9959, 0.4902, 0.6209], ["Ga", 0.1588, 0.8299, 0.6191], ["Ga", 0.9952, 0.9921, 0.6231], ["Ga", 0.1619, 0.3289, 0.62], ["Ga", 0.3299, 0.6665, 0.6226], ["Ga", 0.3316, 0.1624, 0.6192], ["Ga", 0.4943, 0.4974, 0.6216], ["Ga", 0.6641, 0.8263, 0.6213], ["Ga", 0.4973, 0.0001, 0.6207], ["Ga", 0.6655, 0.3314, 0.6229], ["Ga", 0.8267, 0.656, 0.6215], ["Ga", 0.8335, 0.1624, 0.6215], ["N", 0.1624, 0.6616, 0.6079], ["N", 0.3293, 0.9957, 0.6058], ["N", 0.1618, 0.1602, 0.6077], ["N", 0.3297, 0.5003, 0.6077], ["N", 0.4981, 0.8314, 0.6085], ["N", 0.5002, 0.3338, 0.6074], ["N", 0.6618, 0.6599, 0.6072], ["N", 0.8297, 0.9938, 0.6075], ["N", 0.6666, 0.1651, 0.6083], ["N", 0.8312, 0.4936, 0.6071], ["N", 0.9903, 0.825, 0.607], ["N", 0.9971, 0.3265, 0.6059], ["Ga", 0.1662, 0.6655, 0.5643], ["Ga", 0.3331, 0.9997, 0.5633], ["Ga", 0.1653, 0.1652, 0.5642], ["Ga", 0.3332, 0.5005, 0.5642], ["Ga", 0.4999, 0.833, 0.5646], ["Ga", 0.5011, 0.3343, 0.5642], ["Ga", 0.6663, 0.6658, 0.5641], ["Ga", 0.8333, 0.9993, 0.5644], ["Ga", 0.6673, 0.1671, 0.5646], ["Ga", 0.833, 0.4991, 0.5642], ["Ga", 0.9982, 0.8324, 0.564], ["Ga", 0.9995, 0.3324, 0.5635], ["N", 0.0, 0.5, 0.55], ["N", 0.1667, 0.8333, 0.55], ["N", 0.0, 0.0, 0.55], ["N", 0.1667, 0.3333, 0.55], ["N", 0.3333, 0.6667, 0.55], ["N", 0.3333, 0.1667, 0.55], ["N", 0.5, 0.5, 0.55], ["N", 0.6667, 0.8333, 0.55], ["N", 0.5, 0.0, 0.55], ["N", 0.6667, 0.3333, 0.55], ["N", 0.8333, 0.6667, 0.55], ["N", 0.8333, 0.1667, 0.55], ["Ga", 0.0, 0.5, 0.5067], ["Ga", 0.1667, 0.8333, 0.5067], ["Ga", 0.0, 0.0, 0.5067], ["Ga", 0.1667, 0.3333, 0.5067], ["Ga", 0.3333, 0.6667, 0.5067], ["Ga", 0.3333, 0.1667, 0.5067], ["Ga", 0.5, 0.5, 0.5067], ["Ga", 0.6667, 0.8333, 0.5067], ["Ga", 0.5, 0.0, 0.5067], ["Ga", 0.6667, 0.3333, 0.5067], ["Ga", 0.8333, 0.6667, 0.5067], ["Ga", 0.8333, 0.1667, 0.5067], ["N", 0.1667, 0.6667, 0.4925], ["N", 0.3333, 1.0, 0.4925], ["N", 0.1667, 0.1667, 0.4925], ["N", 0.3333, 0.5, 0.4925], ["N", 0.5, 0.8333, 0.4925], ["N", 0.5, 0.3333, 0.4925], ["N", 0.6667, 0.6667, 0.4925], ["N", 0.8333, 1.0, 0.4925], ["N", 0.6667, 0.1667, 0.4925], ["N", 0.8333, 0.5, 0.4925], ["N", 0.0, 0.8333, 0.4925], ["N", 1.0, 0.3333, 0.4925], ["Ga", 0.1667, 0.6667, 0.4491], ["Ga", 0.3333, 1.0, 0.4491], ["Ga", 0.1667, 0.1667, 0.4491], ["Ga", 0.3333, 0.5, 0.4491], ["Ga", 0.5, 0.8333, 0.4491], ["Ga", 0.5, 0.3333, 0.4491], ["Ga", 0.6667, 0.6667, 0.4491], ["Ga", 0.8333, 1.0, 0.4491], ["Ga", 0.6667, 0.1667, 0.4491], ["Ga", 0.8333, 0.5, 0.4491], ["Ga", 0.0, 0.8333, 0.4491], ["Ga", 1.0, 0.3333, 0.4491], ["N", 0.0, 0.5, 0.4349], ["N", 0.1667, 0.8333, 0.4349], ["N", 0.0, 0.0, 0.4349], ["N", 0.1667, 0.3333, 0.4349], ["N", 0.3333, 0.6667, 0.4349], ["N", 0.3333, 0.1667, 0.4349], ["N", 0.5, 0.5, 0.4349], ["N", 0.6667, 0.8333, 0.4349], ["N", 0.5, 0.0, 0.4349], ["N", 0.6667, 0.3333, 0.4349], ["N", 0.8333, 0.6667, 0.4349], ["N", 0.8333, 0.1667, 0.4349], ["Ga", 0.0, 0.5, 0.3915], ["Ga", 0.1667, 0.8333, 0.3915], ["Ga", 0.0, 0.0, 0.3915], ["Ga", 0.1667, 0.3333, 0.3915], ["Ga", 0.3333, 0.6667, 0.3915], ["Ga", 0.3333, 0.1667, 0.3915], ["Ga", 0.5, 0.5, 0.3915], ["Ga", 0.6667, 0.8333, 0.3915], ["Ga", 0.5, 0.0, 0.3915], ["Ga", 0.6667, 0.3333, 0.3915], ["Ga", 0.8333, 0.6667, 0.3915], ["Ga", 0.8333, 0.1667, 0.3915], ["N", 0.1667, 0.6667, 0.3774], ["N", 0.3333, 1.0, 0.3774], ["N", 0.1667, 0.1667, 0.3774], ["N", 0.3333, 0.5, 0.3774], ["N", 0.5, 0.8333, 0.3774], ["N", 0.5, 0.3333, 0.3774], ["N", 0.6667, 0.6667, 0.3774], ["N", 0.8333, 1.0, 0.3774], ["N", 0.6667, 0.1667, 0.3774], ["N", 0.8333, 0.5, 0.3774], ["N", 0.0, 0.8333, 0.3774], ["N", 1.0, 0.3333, 0.3774], ["H", 0.3333, 1.0, 0.3548], ["H", 0.1667, 0.1667, 0.3548], ["H", 0.3333, 0.5, 0.3548], ["H", 0.5, 0.8333, 0.3548], ["H", 0.6667, 0.6667, 0.3548], ["H", 0.6667, 0.1667, 0.3548], ["H", 0.8333, 0.5, 0.3548], ["H", 0.0, 0.8333, 0.3548], ["H", 1.0, 0.3333, 0.3548], ["Ga", 0.003, 0.5019, 1.0], ["Ga", 0.1702, 0.8336, 0.9997], ["Ga", 0.0053, 0.0016, 0.0023], ["Ga", 0.1687, 0.3382, 0.9989], ["Ga", 0.3433, 0.6745, 0.0015], ["Ga", 0.3369, 0.1692, 0.0008], ["Ga", 0.5002, 0.5024, 0.0012], ["Ga", 0.6701, 0.8379, 0.9983], ["Ga", 0.5053, 0.0052, 0.9999], ["Ga", 0.6712, 0.3353, 0.0006], ["Ga", 0.8361, 0.6699, 0.9981], ["Ga", 0.8348, 0.167, 0.0011], ["N", 0.172, 0.6693, 0.0138], ["N", 0.3356, 0.0013, 0.0139], ["N", 0.1715, 0.1729, 0.0141], ["N", 0.3343, 0.5026, 0.0147], ["N", 0.5076, 0.8407, 0.015], ["N", 0.5037, 0.336, 0.0142], ["N", 0.6685, 0.67, 0.0129], ["N", 0.8369, 0.0007, 0.0144], ["N", 0.6703, 0.1703, 0.015], ["N", 0.8359, 0.5037, 0.0136], ["N", 0.0035, 0.8327, 0.0143], ["N", 0.0017, 0.3346, 0.0141], ["Ga", 0.1674, 0.6671, 0.0573], ["Ga", 0.3337, 0.9997, 0.0573], ["Ga", 0.1676, 0.1682, 0.0575], ["Ga", 0.333, 0.4999, 0.0577], ["Ga", 0.5016, 0.8347, 0.0577], ["Ga", 0.5007, 0.3336, 0.0576], ["Ga", 0.6675, 0.6679, 0.0568], ["Ga", 0.8331, 0.9996, 0.0576], ["Ga", 0.6671, 0.167, 0.0578], ["Ga", 0.8337, 0.5008, 0.0571], ["Ga", 0.0003, 0.8325, 0.0575], ["Ga", 0.0005, 0.3335, 0.0573], ["N", 0.0, 0.5, 0.0717], ["N", 0.1667, 0.8333, 0.0717], ["N", 0.0, 0.0, 0.0717], ["N", 0.1667, 0.3333, 0.0717], ["N", 0.3333, 0.6667, 0.0717], ["N", 0.3333, 0.1667, 0.0717], ["N", 0.5, 0.5, 0.0717], ["N", 0.6667, 0.8333, 0.0717], ["N", 0.5, 0.0, 0.0717], ["N", 0.6667, 0.3333, 0.0717], ["N", 0.8333, 0.6667, 0.0717], ["N", 0.8333, 0.1667, 0.0717], ["Ga", 0.0, 0.5, 0.1151], ["Ga", 0.1667, 0.8333, 0.1151], ["Ga", 0.0, 0.0, 0.1151], ["Ga", 0.1667, 0.3333, 0.1151], ["Ga", 0.3333, 0.6667, 0.1151], ["Ga", 0.3333, 0.1667, 0.1151], ["Ga", 0.5, 0.5, 0.1151], ["Ga", 0.6667, 0.8333, 0.1151], ["Ga", 0.5, 0.0, 0.1151], ["Ga", 0.6667, 0.3333, 0.1151], ["Ga", 0.8333, 0.6667, 0.1151], ["Ga", 0.8333, 0.1667, 0.1151], ["N", 0.1667, 0.6667, 0.1293], ["N", 0.3333, 1.0, 0.1293], ["N", 0.1667, 0.1667, 0.1293], ["N", 0.3333, 0.5, 0.1293], ["N", 0.5, 0.8333, 0.1293], ["N", 0.5, 0.3333, 0.1293], ["N", 0.6667, 0.6667, 0.1293], ["N", 0.8333, 1.0, 0.1293], ["N", 0.6667, 0.1667, 0.1293], ["N", 0.8333, 0.5, 0.1293], ["N", 0.0, 0.8333, 0.1293], ["N", 1.0, 0.3333, 0.1293], ["Ga", 0.1667, 0.6667, 0.1727], ["Ga", 0.3333, 1.0, 0.1727], ["Ga", 0.1667, 0.1667, 0.1727], ["Ga", 0.3333, 0.5, 0.1727], ["Ga", 0.5, 0.8333, 0.1727], ["Ga", 0.5, 0.3333, 0.1727], ["Ga", 0.6667, 0.6667, 0.1727], ["Ga", 0.8333, 1.0, 0.1727], ["Ga", 0.6667, 0.1667, 0.1727], ["Ga", 0.8333, 0.5, 0.1727], ["Ga", 0.0, 0.8333, 0.1727], ["Ga", 1.0, 0.3333, 0.1727], ["N", 0.0, 0.5, 0.1868], ["N", 0.1667, 0.8333, 0.1868], ["N", 0.0, 0.0, 0.1868], ["N", 0.1667, 0.3333, 0.1868], ["N", 0.3333, 0.6667, 0.1868], ["N", 0.3333, 0.1667, 0.1868], ["N", 0.5, 0.5, 0.1868], ["N", 0.6667, 0.8333, 0.1868], ["N", 0.5, 0.0, 0.1868], ["N", 0.6667, 0.3333, 0.1868], ["N", 0.8333, 0.6667, 0.1868], ["N", 0.8333, 0.1667, 0.1868], ["Ga", 0.0, 0.5, 0.2302], ["Ga", 0.1667, 0.8333, 0.2302], ["Ga", 0.0, 0.0, 0.2302], ["Ga", 0.1667, 0.3333, 0.2302], ["Ga", 0.3333, 0.6667, 0.2302], ["Ga", 0.3333, 0.1667, 0.2302], ["Ga", 0.5, 0.5, 0.2302], ["Ga", 0.6667, 0.8333, 0.2302], ["Ga", 0.5, 0.0, 0.2302], ["Ga", 0.6667, 0.3333, 0.2302], ["Ga", 0.8333, 0.6667, 0.2302], ["Ga", 0.8333, 0.1667, 0.2302], ["N", 0.1667, 0.6667, 0.2444], ["N", 0.3333, 1.0, 0.2444], ["N", 0.1667, 0.1667, 0.2444], ["N", 0.3333, 0.5, 0.2444], ["N", 0.5, 0.8333, 0.2444], ["N", 0.5, 0.3333, 0.2444], ["N", 0.6667, 0.6667, 0.2444], ["N", 0.8333, 1.0, 0.2444], ["N", 0.6667, 0.1667, 0.2444], ["N", 0.8333, 0.5, 0.2444], ["N", 0.0, 0.8333, 0.2444], ["N", 1.0, 0.3333, 0.2444], ["H", 0.3333, 1.0, 0.267], ["H", 0.1667, 0.1667, 0.267], ["H", 0.3333, 0.5, 0.267], ["H", 0.5, 0.8333, 0.267], ["H", 0.6667, 0.6667, 0.267], ["H", 0.6667, 0.1667, 0.267], ["H", 0.8333, 0.5, 0.267], ["H", 0.0, 0.8333, 0.267], ["H", 1.0, 0.3333, 0.267], ["O", 0.1736, 0.0637, 0.706], ["Hf", 0.3227, 0.5689, 0.7], ["O", 0.4851, 0.3387, 0.8518], ["O", 0.8602, 0.7213, 0.7926], ["O", 0.6996, 0.5692, 0.73], ["O", 0.3853, 0.8186, 0.9067], ["O", 0.4415, 0.5916, 0.9056], ["O", 0.6631, 0.3239, 0.6646], ["O", 0.1689, 0.3366, 0.6609], ["O", 0.522, 0.657, 0.715], ["O", 0.9317, 0.0231, 0.8057], ["O", 0.6538, 0.5043, 0.9104], ["O", 0.3131, 0.9854, 0.861], ["Ga", 0.1729, 0.0033, 0.9441], ["O", 0.643, 0.0076, 0.9082], ["Hf", 0.5355, 0.5095, 0.8742], ["O", 0.8256, 0.3108, 0.7094], ["O", 0.6696, 0.801, 0.6623], ["Ga", 0.8233, 0.7346, 0.7508], ["O", 0.4588, 0.3096, 0.709], ["O", 0.1747, 0.3731, 0.9579], ["Hf", 0.348, 0.1803, 0.8758], ["O", 0.8604, 0.8883, 0.9099], ["O", 0.9407, 0.3284, 0.8192], ["Hf", 0.6811, 0.1631, 0.7398], ["Hf", 0.32, 0.6377, 0.8809], ["Ga", 0.1292, 0.0989, 0.7996], ["O", 0.8334, 0.6779, 0.958], ["O", 0.7863, 0.6005, 0.6614], ["O", 0.3336, 0.1616, 0.9591], ["O", 0.3341, 0.1099, 0.7613], ["Ga", 0.4988, 0.7416, 0.8245], ["Ga", 0.0603, 0.7731, 0.7859], ["O", 0.8375, 0.8138, 0.7063], ["Ga", 0.046, 0.5187, 0.8065], ["O", 0.6493, 0.313, 0.9593], ["O", 0.9928, 0.889, 0.8563], ["Hf", 0.2593, 0.2021, 0.7376], ["O", 0.2391, 0.8565, 0.7124], ["Ga", 0.8425, 0.4665, 0.6835], ["O", 0.3823, 0.3339, 0.9043], ["Hf", 0.4961, 0.987, 0.8764], ["O", 0.9727, 0.6342, 0.7024], ["Ga", 0.3205, 0.8569, 0.6769], ["O", 0.3337, 0.6971, 0.7319], ["O", 0.2276, 0.803, 0.7684], ["Hf", 0.1112, 0.3226, 0.8388], ["Ga", 0.3368, 0.5266, 0.9416], ["O", 0.007, 0.5048, 0.9597], ["Hf", 0.1147, 0.6568, 0.735], ["O", 0.1745, 0.0426, 0.9052], ["Hf", 0.0118, 0.0572, 0.8855], ["O", 0.1842, 0.5535, 0.9192], ["O", 0.2318, 0.2877, 0.8077], ["Hf", 0.5437, 0.8076, 0.7476], ["O", 0.1527, 0.4719, 0.8653], ["O", 0.2497, 0.3618, 0.7114], ["O", 0.1465, 0.9478, 0.8073], ["O", 0.6841, 0.8675, 0.9569], ["Ga", 0.3428, 0.4711, 0.7893], ["O", 0.65, 0.304, 0.7576], ["O", 0.1818, 0.1943, 0.8602], ["O", 0.3545, 0.1872, 0.6596], ["Hf", 0.662, 0.6388, 0.6886], ["Ga", 0.4991, 0.1851, 0.6834], ["O", 0.501, 0.0897, 0.7163], ["Ga", 0.5646, 0.3956, 0.7448], ["O", 0.9337, 0.1314, 0.7176], ["O", 0.6858, 0.8771, 0.8249], ["O", 0.3274, 0.6938, 0.6648], ["O", 0.1702, 0.8365, 0.9575], ["O", 0.4119, 0.4002, 0.7614], ["Ga", 0.8635, 0.0117, 0.9419], ["O", 0.4698, 0.5017, 0.6642], ["O", 0.4655, 0.4728, 0.9604], ["Hf", 0.8293, 0.8125, 0.8278], ["O", 0.5133, 0.1675, 0.9032], ["Ga", 0.5177, 0.8633, 0.939], ["O", 0.1583, 0.8415, 0.6595], ["O", 0.4724, 0.0104, 0.6611], ["O", 0.4303, 0.5786, 0.8476], ["O", 0.6344, 0.0865, 0.8446], ["Hf", 0.6909, 0.1865, 0.931], ["Ga", 0.3254, 0.3185, 0.6781], ["Hf", 0.8335, 0.6922, 0.916], ["O", 0.3925, 0.6948, 0.9614], ["O", 0.9978, 0.5649, 0.7713], ["Ga", 0.1044, 0.6601, 0.9352], ["O", 0.7183, 0.6668, 0.8587], ["Ga", 0.1434, 0.8634, 0.8441], ["O", 0.0131, 0.8057, 0.7443], ["Hf", 0.7943, 0.1106, 0.8218], ["O", 0.658, 0.955, 0.7153], ["O", 0.8576, 0.1438, 0.6618], ["Hf", 0.0491, 0.8658, 0.6958], ["Hf", 0.81, 0.9742, 0.6879], ["O", 0.9945, 0.1709, 0.9174], ["O", 0.0142, 0.0012, 0.9614], ["O", 0.4109, 0.8034, 0.8501], ["Hf", 0.502, 0.3403, 0.9372], ["O", 0.7928, 0.1295, 0.7742], ["O", 0.8346, 0.1608, 0.9599], ["Hf", 0.9983, 0.3059, 0.6916], ["O", 0.201, 0.4954, 0.8049], ["O", 0.4758, 0.6693, 0.7864], ["Ga", 0.3559, 0.966, 0.7485], ["O", 0.9298, 0.1408, 0.8551], ["O", 0.8625, 0.3257, 0.9135], ["Ga", 0.0217, 0.3564, 0.933], ["O", 0.0761, 0.6914, 0.8245], ["O", 0.1159, 0.4949, 0.7117], ["O", 0.7528, 0.8556, 0.7585], ["O", 0.528, 0.014, 0.9596], ["O", 0.5178, 0.9643, 0.7617], ["O", 0.0054, 0.6923, 0.9071], ["Ga", 0.892, 0.0469, 0.7604], ["O", 0.9746, 0.9581, 0.6631], ["O", 0.0827, 0.1219, 0.7609], ["O", 0.9633, 0.4346, 0.6599]]}, "structure_after_r2scan": {"lattice_angstrom": [[9.567, 5.524, 0.0], [-9.567, 5.524, 0.0], [0.0, 0.0, 45.126]], "sites_fractional": [["Ga", 0.997, 0.491, 0.6211], ["Ga", 0.1602, 0.8309, 0.6196], ["Ga", 0.9966, 0.9928, 0.6235], ["Ga", 0.1633, 0.3302, 0.6209], ["Ga", 0.3308, 0.6672, 0.6229], ["Ga", 0.3329, 0.1631, 0.6198], ["Ga", 0.4957, 0.4979, 0.622], ["Ga", 0.6653, 0.827, 0.6218], ["Ga", 0.4982, 0.0007, 0.6211], ["Ga", 0.6667, 0.3324, 0.6232], ["Ga", 0.8285, 0.6571, 0.6218], ["Ga", 0.8346, 0.1629, 0.6217], ["N", 0.1635, 0.6625, 0.6081], ["N", 0.3304, 0.9966, 0.6061], ["N", 0.1634, 0.1616, 0.6081], ["N", 0.331, 0.5011, 0.608], ["N", 0.4993, 0.832, 0.6087], ["N", 0.5012, 0.3343, 0.6076], ["N", 0.6633, 0.6607, 0.6076], ["N", 0.8309, 0.9942, 0.6077], ["N", 0.6676, 0.1658, 0.6084], ["N", 0.8322, 0.4943, 0.6072], ["N", 0.9919, 0.8261, 0.6072], ["N", 0.9985, 0.3272, 0.6063], ["Ga", 0.1663, 0.6657, 0.5645], ["Ga", 0.3332, 0.9998, 0.5635], ["Ga", 0.1655, 0.1655, 0.5646], ["Ga", 0.3332, 0.5005, 0.5645], ["Ga", 0.5001, 0.8331, 0.5647], ["Ga", 0.5011, 0.3343, 0.5644], ["Ga", 0.6664, 0.6658, 0.5644], ["Ga", 0.8333, 0.9993, 0.5647], ["Ga", 0.6673, 0.1672, 0.5647], ["Ga", 0.833, 0.4992, 0.5643], ["Ga", 0.9983, 0.8325, 0.5642], ["Ga", 0.9997, 0.3324, 0.5638], ["N", 0.0, 0.5, 0.55], ["N", 0.1667, 0.8333, 0.55], ["N", 0.0, 0.0, 0.55], ["N", 0.1667, 0.3333, 0.55], ["N", 0.3333, 0.6667, 0.55], ["N", 0.3333, 0.1667, 0.55], ["N", 0.5, 0.5, 0.55], ["N", 0.6667, 0.8333, 0.55], ["N", 0.5, 0.0, 0.55], ["N", 0.6667, 0.3333, 0.55], ["N", 0.8333, 0.6667, 0.55], ["N", 0.8333, 0.1667, 0.55], ["Ga", 0.0, 0.5, 0.5067], ["Ga", 0.1667, 0.8333, 0.5067], ["Ga", 0.0, 0.0, 0.5067], ["Ga", 0.1667, 0.3333, 0.5067], ["Ga", 0.3333, 0.6667, 0.5067], ["Ga", 0.3333, 0.1667, 0.5067], ["Ga", 0.5, 0.5, 0.5067], ["Ga", 0.6667, 0.8333, 0.5067], ["Ga", 0.5, 0.0, 0.5067], ["Ga", 0.6667, 0.3333, 0.5067], ["Ga", 0.8333, 0.6667, 0.5067], ["Ga", 0.8333, 0.1667, 0.5067], ["N", 0.1667, 0.6667, 0.4925], ["N", 0.3333, 1.0, 0.4925], ["N", 0.1667, 0.1667, 0.4925], ["N", 0.3333, 0.5, 0.4925], ["N", 0.5, 0.8333, 0.4925], ["N", 0.5, 0.3333, 0.4925], ["N", 0.6667, 0.6667, 0.4925], ["N", 0.8333, 1.0, 0.4925], ["N", 0.6667, 0.1667, 0.4925], ["N", 0.8333, 0.5, 0.4925], ["N", 0.0, 0.8333, 0.4925], ["N", 1.0, 0.3333, 0.4925], ["Ga", 0.1667, 0.6667, 0.4491], ["Ga", 0.3333, 1.0, 0.4491], ["Ga", 0.1667, 0.1667, 0.4491], ["Ga", 0.3333, 0.5, 0.4491], ["Ga", 0.5, 0.8333, 0.4491], ["Ga", 0.5, 0.3333, 0.4491], ["Ga", 0.6667, 0.6667, 0.4491], ["Ga", 0.8333, 1.0, 0.4491], ["Ga", 0.6667, 0.1667, 0.4491], ["Ga", 0.8333, 0.5, 0.4491], ["Ga", 0.0, 0.8333, 0.4491], ["Ga", 1.0, 0.3333, 0.4491], ["N", 0.0, 0.5, 0.4349], ["N", 0.1667, 0.8333, 0.4349], ["N", 0.0, 0.0, 0.4349], ["N", 0.1667, 0.3333, 0.4349], ["N", 0.3333, 0.6667, 0.4349], ["N", 0.3333, 0.1667, 0.4349], ["N", 0.5, 0.5, 0.4349], ["N", 0.6667, 0.8333, 0.4349], ["N", 0.5, 0.0, 0.4349], ["N", 0.6667, 0.3333, 0.4349], ["N", 0.8333, 0.6667, 0.4349], ["N", 0.8333, 0.1667, 0.4349], ["Ga", 0.0, 0.5, 0.3915], ["Ga", 0.1667, 0.8333, 0.3915], ["Ga", 0.0, 0.0, 0.3915], ["Ga", 0.1667, 0.3333, 0.3915], ["Ga", 0.3333, 0.6667, 0.3915], ["Ga", 0.3333, 0.1667, 0.3915], ["Ga", 0.5, 0.5, 0.3915], ["Ga", 0.6667, 0.8333, 0.3915], ["Ga", 0.5, 0.0, 0.3915], ["Ga", 0.6667, 0.3333, 0.3915], ["Ga", 0.8333, 0.6667, 0.3915], ["Ga", 0.8333, 0.1667, 0.3915], ["N", 0.1667, 0.6667, 0.3774], ["N", 0.3333, 1.0, 0.3774], ["N", 0.1667, 0.1667, 0.3774], ["N", 0.3333, 0.5, 0.3774], ["N", 0.5, 0.8333, 0.3774], ["N", 0.5, 0.3333, 0.3774], ["N", 0.6667, 0.6667, 0.3774], ["N", 0.8333, 1.0, 0.3774], ["N", 0.6667, 0.1667, 0.3774], ["N", 0.8333, 0.5, 0.3774], ["N", 0.0, 0.8333, 0.3774], ["N", 1.0, 0.3333, 0.3774], ["H", 0.3333, 1.0, 0.3548], ["H", 0.1667, 0.1667, 0.3548], ["H", 0.3333, 0.5, 0.3548], ["H", 0.5, 0.8333, 0.3548], ["H", 0.6667, 0.6667, 0.3548], ["H", 0.6667, 0.1667, 0.3548], ["H", 0.8333, 0.5, 0.3548], ["H", 0.0, 0.8333, 0.3548], ["H", 1.0, 0.3333, 0.3548], ["Ga", 0.0017, 0.5029, 0.9999], ["Ga", 0.1691, 0.8345, 0.9997], ["Ga", 0.0039, 0.0026, 0.0022], ["Ga", 0.1676, 0.3395, 0.999], ["Ga", 0.3422, 0.6756, 0.0015], ["Ga", 0.3356, 0.17, 0.0009], ["Ga", 0.499, 0.5038, 0.0016], ["Ga", 0.669, 0.839, 0.9983], ["Ga", 0.5043, 0.006, 0.9999], ["Ga", 0.6699, 0.3358, 0.0005], ["Ga", 0.8352, 0.6713, 0.9977], ["Ga", 0.8337, 0.168, 0.0009], ["N", 0.171, 0.6702, 0.0138], ["N", 0.3349, 0.0022, 0.014], ["N", 0.1703, 0.174, 0.0142], ["N", 0.3332, 0.504, 0.0149], ["N", 0.5068, 0.8416, 0.015], ["N", 0.5027, 0.337, 0.0143], ["N", 0.6681, 0.6714, 0.013], ["N", 0.8359, 0.0018, 0.0144], ["N", 0.6695, 0.1712, 0.0149], ["N", 0.8346, 0.5047, 0.0135], ["N", 0.0025, 0.8337, 0.0143], ["N", 0.0006, 0.3356, 0.0142], ["Ga", 0.1673, 0.6673, 0.0573], ["Ga", 0.3336, 0.9998, 0.0573], ["Ga", 0.1674, 0.1684, 0.0575], ["Ga", 0.3328, 0.5001, 0.0577], ["Ga", 0.5016, 0.8348, 0.0576], ["Ga", 0.5006, 0.3337, 0.0576], ["Ga", 0.6676, 0.6681, 0.0568], ["Ga", 0.833, 0.9998, 0.0575], ["Ga", 0.6669, 0.1671, 0.0577], ["Ga", 0.8335, 0.501, 0.0569], ["Ga", 0.0001, 0.8325, 0.0574], ["Ga", 0.0003, 0.3336, 0.0573], ["N", 0.0, 0.5, 0.0717], ["N", 0.1667, 0.8333, 0.0717], ["N", 0.0, 0.0, 0.0717], ["N", 0.1667, 0.3333, 0.0717], ["N", 0.3333, 0.6667, 0.0717], ["N", 0.3333, 0.1667, 0.0717], ["N", 0.5, 0.5, 0.0717], ["N", 0.6667, 0.8333, 0.0717], ["N", 0.5, 0.0, 0.0717], ["N", 0.6667, 0.3333, 0.0717], ["N", 0.8333, 0.6667, 0.0717], ["N", 0.8333, 0.1667, 0.0717], ["Ga", 0.0, 0.5, 0.1151], ["Ga", 0.1667, 0.8333, 0.1151], ["Ga", 0.0, 0.0, 0.1151], ["Ga", 0.1667, 0.3333, 0.1151], ["Ga", 0.3333, 0.6667, 0.1151], ["Ga", 0.3333, 0.1667, 0.1151], ["Ga", 0.5, 0.5, 0.1151], ["Ga", 0.6667, 0.8333, 0.1151], ["Ga", 0.5, 0.0, 0.1151], ["Ga", 0.6667, 0.3333, 0.1151], ["Ga", 0.8333, 0.6667, 0.1151], ["Ga", 0.8333, 0.1667, 0.1151], ["N", 0.1667, 0.6667, 0.1293], ["N", 0.3333, 1.0, 0.1293], ["N", 0.1667, 0.1667, 0.1293], ["N", 0.3333, 0.5, 0.1293], ["N", 0.5, 0.8333, 0.1293], ["N", 0.5, 0.3333, 0.1293], ["N", 0.6667, 0.6667, 0.1293], ["N", 0.8333, 1.0, 0.1293], ["N", 0.6667, 0.1667, 0.1293], ["N", 0.8333, 0.5, 0.1293], ["N", 0.0, 0.8333, 0.1293], ["N", 1.0, 0.3333, 0.1293], ["Ga", 0.1667, 0.6667, 0.1727], ["Ga", 0.3333, 1.0, 0.1727], ["Ga", 0.1667, 0.1667, 0.1727], ["Ga", 0.3333, 0.5, 0.1727], ["Ga", 0.5, 0.8333, 0.1727], ["Ga", 0.5, 0.3333, 0.1727], ["Ga", 0.6667, 0.6667, 0.1727], ["Ga", 0.8333, 1.0, 0.1727], ["Ga", 0.6667, 0.1667, 0.1727], ["Ga", 0.8333, 0.5, 0.1727], ["Ga", 0.0, 0.8333, 0.1727], ["Ga", 1.0, 0.3333, 0.1727], ["N", 0.0, 0.5, 0.1868], ["N", 0.1667, 0.8333, 0.1868], ["N", 0.0, 0.0, 0.1868], ["N", 0.1667, 0.3333, 0.1868], ["N", 0.3333, 0.6667, 0.1868], ["N", 0.3333, 0.1667, 0.1868], ["N", 0.5, 0.5, 0.1868], ["N", 0.6667, 0.8333, 0.1868], ["N", 0.5, 0.0, 0.1868], ["N", 0.6667, 0.3333, 0.1868], ["N", 0.8333, 0.6667, 0.1868], ["N", 0.8333, 0.1667, 0.1868], ["Ga", 0.0, 0.5, 0.2302], ["Ga", 0.1667, 0.8333, 0.2302], ["Ga", 0.0, 0.0, 0.2302], ["Ga", 0.1667, 0.3333, 0.2302], ["Ga", 0.3333, 0.6667, 0.2302], ["Ga", 0.3333, 0.1667, 0.2302], ["Ga", 0.5, 0.5, 0.2302], ["Ga", 0.6667, 0.8333, 0.2302], ["Ga", 0.5, 0.0, 0.2302], ["Ga", 0.6667, 0.3333, 0.2302], ["Ga", 0.8333, 0.6667, 0.2302], ["Ga", 0.8333, 0.1667, 0.2302], ["N", 0.1667, 0.6667, 0.2444], ["N", 0.3333, 1.0, 0.2444], ["N", 0.1667, 0.1667, 0.2444], ["N", 0.3333, 0.5, 0.2444], ["N", 0.5, 0.8333, 0.2444], ["N", 0.5, 0.3333, 0.2444], ["N", 0.6667, 0.6667, 0.2444], ["N", 0.8333, 1.0, 0.2444], ["N", 0.6667, 0.1667, 0.2444], ["N", 0.8333, 0.5, 0.2444], ["N", 0.0, 0.8333, 0.2444], ["N", 1.0, 0.3333, 0.2444], ["H", 0.3333, 1.0, 0.267], ["H", 0.1667, 0.1667, 0.267], ["H", 0.3333, 0.5, 0.267], ["H", 0.5, 0.8333, 0.267], ["H", 0.6667, 0.6667, 0.267], ["H", 0.6667, 0.1667, 0.267], ["H", 0.8333, 0.5, 0.267], ["H", 0.0, 0.8333, 0.267], ["H", 1.0, 0.3333, 0.267], ["O", 0.1774, 0.0658, 0.7067], ["Hf", 0.3259, 0.5698, 0.7002], ["O", 0.4887, 0.3406, 0.8523], ["O", 0.8607, 0.72, 0.7934], ["O", 0.7045, 0.5703, 0.7304], ["O", 0.3862, 0.8175, 0.9066], ["O", 0.4385, 0.5885, 0.9059], ["O", 0.6663, 0.3278, 0.6648], ["O", 0.1728, 0.3409, 0.6619], ["O", 0.525, 0.6575, 0.7153], ["O", 0.9354, 0.0234, 0.8064], ["O", 0.6525, 0.5064, 0.9114], ["O", 0.3124, 0.9841, 0.8614], ["Ga", 0.1715, 0.0051, 0.9442], ["O", 0.6434, 0.0076, 0.9082], ["Hf", 0.5375, 0.5101, 0.8745], ["O", 0.8278, 0.315, 0.7097], ["O", 0.673, 0.8039, 0.6628], ["Ga", 0.8261, 0.7356, 0.7516], ["O", 0.4651, 0.311, 0.7096], ["O", 0.1726, 0.3761, 0.9583], ["Hf", 0.35, 0.1808, 0.8757], ["O", 0.8607, 0.8917, 0.9102], ["O", 0.9426, 0.3292, 0.8196], ["Hf", 0.6862, 0.1651, 0.7404], ["Hf", 0.3204, 0.6368, 0.8807], ["Ga", 0.1323, 0.0984, 0.7999], ["O", 0.8332, 0.6809, 0.9575], ["O", 0.7937, 0.6066, 0.6619], ["O", 0.3322, 0.1635, 0.9595], ["O", 0.3379, 0.1107, 0.762], ["Ga", 0.5011, 0.7442, 0.8245], ["Ga", 0.0631, 0.7728, 0.7862], ["O", 0.8407, 0.8169, 0.7069], ["Ga", 0.0486, 0.519, 0.8071], ["O", 0.6457, 0.3123, 0.9593], ["O", 0.993, 0.8885, 0.8572], ["Hf", 0.2644, 0.2037, 0.7384], ["O", 0.2425, 0.8589, 0.713], ["Ga", 0.8467, 0.4721, 0.6839], ["O", 0.3825, 0.3328, 0.9044], ["Hf", 0.4957, 0.9861, 0.8761], ["O", 0.9788, 0.6377, 0.703], ["Ga", 0.3228, 0.858, 0.6774], ["O", 0.3378, 0.6998, 0.7318], ["O", 0.2317, 0.8044, 0.7691], ["Hf", 0.1131, 0.3205, 0.8384], ["Ga", 0.3333, 0.5283, 0.9416], ["O", 0.0059, 0.5076, 0.9597], ["Hf", 0.1201, 0.6584, 0.7354], ["O", 0.1759, 0.0453, 0.9056], ["Hf", 0.0135, 0.0598, 0.8858], ["O", 0.1816, 0.5547, 0.9189], ["O", 0.2368, 0.2879, 0.8078], ["Hf", 0.5467, 0.8082, 0.7477], ["O", 0.1561, 0.4663, 0.8658], ["O", 0.2593, 0.3654, 0.7123], ["O", 0.146, 0.9459, 0.808], ["O", 0.6827, 0.8702, 0.9572], ["Ga", 0.3472, 0.4714, 0.7899], ["O", 0.6545, 0.3039, 0.7588], ["O", 0.1828, 0.1923, 0.8599], ["O", 0.3583, 0.1888, 0.6601], ["Hf", 0.666, 0.6415, 0.6892], ["Ga", 0.5043, 0.1871, 0.6839], ["O", 0.5069, 0.0916, 0.7168], ["Ga", 0.5704, 0.3962, 0.7455], ["O", 0.9354, 0.1351, 0.7181], ["O", 0.6886, 0.8775, 0.8261], ["O", 0.3289, 0.6947, 0.6651], ["O", 0.1686, 0.8381, 0.9576], ["O", 0.4193, 0.4011, 0.7625], ["Ga", 0.862, 0.0147, 0.9416], ["O", 0.4749, 0.5029, 0.6644], ["O", 0.4638, 0.4757, 0.9608], ["Hf", 0.8318, 0.8126, 0.8284], ["O", 0.5132, 0.1655, 0.9025], ["Ga", 0.5172, 0.8644, 0.9389], ["O", 0.1612, 0.8435, 0.66], ["O", 0.4743, 0.0117, 0.6615], ["O", 0.436, 0.5826, 0.8479], ["O", 0.6346, 0.0865, 0.8445], ["Hf", 0.6865, 0.1868, 0.9304], ["Ga", 0.3312, 0.3204, 0.679], ["Hf", 0.8328, 0.6946, 0.9152], ["O", 0.3899, 0.6961, 0.9614], ["O", 0.003, 0.5665, 0.7716], ["Ga", 0.1022, 0.6617, 0.935], ["O", 0.7239, 0.6693, 0.8606], ["Ga", 0.1426, 0.8621, 0.8447], ["O", 0.0158, 0.8079, 0.7451], ["Hf", 0.7959, 0.1116, 0.8224], ["O", 0.6614, 0.9557, 0.7159], ["O", 0.8594, 0.1458, 0.662], ["Hf", 0.0526, 0.8682, 0.6961], ["Hf", 0.8133, 0.977, 0.6884], ["O", 0.9961, 0.1752, 0.9175], ["O", 0.0133, 0.0044, 0.9614], ["O", 0.4103, 0.8028, 0.85], ["Hf", 0.5004, 0.3446, 0.9378], ["O", 0.7955, 0.1294, 0.7748], ["O", 0.8329, 0.1622, 0.9599], ["Hf", 0.9989, 0.3088, 0.692], ["O", 0.2032, 0.4942, 0.8053], ["O", 0.4784, 0.6695, 0.7867], ["Ga", 0.3605, 0.9675, 0.7493], ["O", 0.9302, 0.1405, 0.8556], ["O", 0.8591, 0.3278, 0.9137], ["Ga", 0.0194, 0.358, 0.9325], ["O", 0.0776, 0.6903, 0.8252], ["O", 0.1202, 0.4945, 0.7128], ["O", 0.7554, 0.8564, 0.7593], ["O", 0.5264, 0.0146, 0.9597], ["O", 0.5218, 0.9646, 0.7623], ["O", 0.0065, 0.6974, 0.9069], ["Ga", 0.8955, 0.0475, 0.7613], ["O", 0.9772, 0.9597, 0.6635], ["O", 0.0864, 0.1236, 0.7613], ["O", 0.9675, 0.4393, 0.6603]]}, "definitions": "The barrier for holes is the channel's valence edge less the insulator's, and that for electrons is the insulator's conduction edge less the channel's. By our own rule, the glass's valence edge passes over one filled level for every 20 anions, which in oxides usually puts it 0.2 to 0.7 eV under the highest, and with nitrogen can put it further. Its conduction edge passes over up to as many empty levels that are spread over fewer than ten atoms.", "run_times": ["r²SCAN and HSE06 on the channel's crystal (4 atoms): 11 s on 16 vCPUs (Intel Xeon).", "melt, quench and vibrations of the glass with PET-MAD, 6 runs (110 atoms): 1,076 to 1,685 s each on 4 vCPUs (Intel Xeon).", "r²SCAN relaxation of the glass in the DFT code, 6 runs (110 atoms): 216 to 539 s each on 16 vCPUs (AMD EPYC).", "levels of the glass in the DFT code, once with HSE06 and twice with dielectric-dependent PBE0, 6 runs (110 atoms): 463 to 854 s each on 16 vCPUs (AMD EPYC, Intel Xeon).", "melt and quench of the insulator on the channel with PET-MAD, 10 runs (287 atoms): 1,019 to 2,301 s each on 16 vCPUs (AMD EPYC).", "r²SCAN relaxation of the stack in the DFT code, 10 runs (377 atoms): 368 to 725 s each on 16 vCPUs (AMD EPYC, Intel Xeon)."]}